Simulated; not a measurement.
{"formula": "Pt4SeS3", "space_group": "P-4m2", "property": "effective masses", "method": {"name": "r²SCAN without spin–orbit coupling or phonons, as the bare bands' conductivity masses, averaged over each edge's carriers at 300 K", "program": "The DFT code and BoltzTraP2 26.3.1"}, "notes": ["A carrier's mass is the harmonic mean over directions.", "The distance to the next band is the least at one k-point, among the states within 0.1 eV of the edge.", "Spin–orbit coupling on its heavy atoms can change the masses markedly.", "Spin–orbit coupling splits a degenerate valence top, and can make the holes' density-of-states mass lighter."], "caution": "Some of these results are doubtful; see the notes after them.", "structure": {"cell": {"a": 3.536, "c": 12.395}, "sites": [["Pt", "2g", 0, 0.5, 0.1331], ["Pt", "2g", 0, 0.5, 0.6221], ["Se", "1a", 0, 0, 0], ["S", "1d", 0, 0, 0.5], ["S", "2e", 0, 0, 0.2556]], "relaxed_in": "r²SCAN", "starting_structure": "a calculated one from the Materials Project"}, "values": {"electron_mass_mₑ": 0.95, "electron_masses_by_direction_mₑ": {"in the ab plane": 1.0, "along c": 0.86}, "electron_density_of_states_mass_mₑ": 0.97, "effective_density_of_conduction_states_at_300_K_per_cm3": 2.4e+19, "conduction_bottom_at": "M", "distance_to_the_next_conduction_band_eV": 0.64, "hole_mass_mₑ": 0.88, "hole_masses_by_direction_mₑ": {"in the ab plane": 0.65, "along c": 2.8}, "hole_density_of_states_mass_mₑ": 3.5, "effective_density_of_valence_states_at_300_K_per_cm3": 1.7e+20, "valence_top_at": "M", "distance_to_the_next_valence_band_eV": 0.0}, "ground_state": {"method": "r²SCAN", "program": "dft", "energy_above_hull_meV_per_atom": 14, "magnetic_order": "none"}, "notes_on_the_results": {"notes": ["Two bands meet at the valence top.", "The gap of these bands, 0.62 eV, is well under HSE06's with spin–orbit coupling, 1.47, so their edges may be other states than the real ones, or have other shapes.", "The remaining notes are on the crystal's structure and ground state.", "At its size, the gap in r²SCAN is typically 20 to 40% too narrow, by our tests, and can be under half the real one."], "on_the_method": {"known_error": "These bands' gap is far from HSE06's, which our tests don't cover, and a light band's mass can then be off by a factor of two or more."}}, "run_times": {"this_property": ["r²SCAN single point with band energies, 2 runs (8 atoms, 144 k-points): 12 s (bands at 1 k-point) and 20 s (bands at 45 k-points) on 4 vCPUs (AMD EPYC).", "r²SCAN single point with band energies, 5 runs (8 atoms, 144 k-points): from 13 s (bands at 320 k-points) to 20 s (bands at 247 k-points) on 16 vCPUs (AMD EPYC), summing to 79 s.", "BoltzTraP2, band interpolation and Boltzmann transport (8 atoms, 5 bands, 718 irreducible k-points): 20 s on 4 vCPUs (AMD EPYC).", "Together these used 25 vCPU-minutes."]}}